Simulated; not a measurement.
{"formula": "Mn7PtN2", "space_group": "P4/mmm", "property": "magnetic ground state among collinear orders", "method": {"name": "r²SCAN", "program": "dft", "known_error": "On metals of V to Ni other than oxides and halides in our tests, it told rightly whether a magnet has a net moment or is an antiferromagnet in 82 of 96, made strong magnets' net moments 14% too large on average, and gave moments to 13 of 22 that have no magnetic order. Its competing phases and elements may have used any of our builds. Put on one zero, their energies agreed within 0.13 meV per atom in nine of ten, but about one magnetic run in fifty ended in another state."}, "notes": ["The moments are spins alone, and a site's is that within a sphere whose radius is about 0.4 of its atom's shortest bond.", "A label such as Mn1 counts that element's sites, in the structure's order.", "The values with spin–orbit coupling rest on a further run, with no atom moved and the spins started along c. All the others leave it out.", "Plain r²SCAN's moments in the antiferromagnetic metals that we tested were about right where the measured ones are large, but 1 to 2 μB too high where those are about 2 μB or less. Plain r²SCAN also gives moments, small or large, to many metals that have no magnetic order.", "r²SCAN's large moments on Mn made several metals' volumes over 5% too large in our tests."], "caution": "Some of these results are doubtful; see the notes after them.", "values": {"magnetic_order": "antiferromagnetic", "kind_of_order_is_decided_in_this_method": false, "net_moment_μB_per_formula_unit": 0.0, "site_moments_μB": {"Mn1": [3.09, -3.09], "Mn2": [3.1, -3.1], "Mn3": [4.24, -4.24], "Mn4": [3.24, -3.24, 3.2, -3.2], "Pt": [0.1, -0.1], "N": [0.1, -0.1, 0.07, -0.07]}, "with_spin_orbit": {"sizes_of_spin_moments_μB": {"Mn": {"from": 3.1, "to": 4.23}}}, "without_it_on_the_same_k_points": {"sizes_of_spin_moments_μB": {"Mn": {"from": 3.1, "to": 4.23}}}, "list_of_orders": [{"order": "spins opposed in none of the Mn2–Mn4 pairs at 2.77 Å, all of the Mn1–Mn3 pairs at 2.82 Å, none of the bridged Mn4–Mn4 pairs at 3.99 Å and none of the Mn1–Mn2 pairs at 4.00 Å", "energy_meV_per_magnetic_atom": -139}, {"order": "the ground state's order (spins opposed in half of the Mn2–Mn4 pairs at 2.77 Å, all of the Mn1–Mn3 pairs at 2.82 Å, none of the bridged Mn4–Mn4 pairs at 3.99 Å and half of the Mn1–Mn2 pairs at 4.00 Å)", "energy_meV_per_magnetic_atom": -136}, {"order": "spins opposed in all of the Mn2–Mn4 pairs at 2.77 Å, all of the Mn1–Mn3 pairs at 2.82 Å, none of the bridged Mn4–Mn4 pairs at 3.99 Å and all of the Mn1–Mn2 pairs at 4.00 Å", "energy_meV_per_magnetic_atom": -135}, {"order": "spins opposed in half of the Mn2–Mn4 pairs at 2.77 Å, half of the Mn1–Mn3 pairs at 2.82 Å, all of the bridged Mn4–Mn4 pairs at 3.99 Å and all of the Mn1–Mn2 pairs at 4.00 Å", "energy_meV_per_magnetic_atom": -49}, {"order": "parallel spins", "energy_meV_per_magnetic_atom": 0}]}, "structure": {"cell": {"a": 4.002, "c": 7.886}, "sites": [["Mn", "1a", 0, 0, 0], ["Mn", "1b", 0, 0, 0.5], ["Mn", "1c", 0.5, 0.5, 0], ["Mn", "4i", 0, 0.5, 0.2568], ["Pt", "1d", 0.5, 0.5, 0.5], ["N", "2g", 0, 0, 0.2505]], "relaxed_in": "r²SCAN", "starting_structure": "a calculated one, made by putting other elements into a structure from the Materials Project or the Crystallography Open Database and relaxing it with the learned potential PET-OMat"}, "ground_state": {"method": "r²SCAN", "program": "dft", "energy_above_hull_meV_per_atom": 8}, "notes_on_the_results": {"notes": ["By their coarse meshes of k-points, the list's energies can be several meV off.", "The magnetic order is undecided, since the lowest states are too close to rank with confidence. One of them has a net moment of 10.2 μB per formula unit, and the values are for another. Spins are opposed in half of the Mn2–Mn4 pairs at 2.77 Å and in all of the Mn1–Mn3 pairs at 2.83 Å. The pairs that N bridges at over 140° are Mn–N–Mn at 3.94 Å (180°), half opposed; and Mn–N–Mn at 4.00 Å (177°), all parallel.", "This is the lowest state found from 37 collinear starts. The list's distances and energies, per Mn, are from rougher runs with fewer k-points, on the structure relaxed from parallel spins. With the two compared states relaxed and with the full k-points, this state lies 143 meV per Mn below parallel spins. The order that is lowest in the list ends 2.6 meV per Mn above this one. The list leaves out further states, from −123 up.", "In its magnetic order, a distortion shifts atoms by up to 0.03 Å, which is averaged out in the structure that is given. Before that averaging, Mn2 has 2 N at 1.95 and 1.99 Å."]}}